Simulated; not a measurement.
{"formula": "MgNi2O4", "space_group": "Cm", "property": "relaxed structure and formation energy", "method": {"name": "r²SCAN+U (U = 2.4 eV on Ni)", "program": "dft", "known_error": "On oxides and halides with a U in our tests, it missed measured formation enthalpies by 0.03 eV per atom and volumes by 1% on average. Its competing phases and elements may have used any of our builds. Put on one zero, their energies agreed within 0.13 meV per atom in nine of ten, but about one magnetic run in fifty ended in another state."}, "notes": ["A learned potential took the relaxation's first steps, and DFT finished it. No distortion of lower symmetry was looked for, except any that an order of spins or orbitals brings, so the crystal may be unstable against one.", "The hull is built from a list of measured and predicted phases of these elements, in the same method. Most of those were relaxed by a learned potential and then loosely by DFT, which in a few left the potential's cell as it was.", "The energies of the metals with a U, and of O₂, F₂ and Cl₂, each have a shift that is fitted to measured formation enthalpies.", "A label such as Mg1 counts that element's sites, in the structure's order.", "The formation energy is relative to hcp Mg, Ni's fitted energy and O₂'s fitted energy.", "In our tests on oxides of divalent Mn or Ni, the gap in r²SCAN with a U was mostly too narrow, by up to 1.8 eV.", "r²SCAN+U can choose the wrong magnetic order, or give one to a crystal that really has none.", "With a U, an order of the d orbitals can distort a crystal far more than it really does."], "caution": "Some of these results are doubtful; see the notes after them.", "structure": {"cell": {"a": 10.057, "b": 5.781, "c": 5.823, "beta": 125.26}, "sites": [["Mg", "2a", 0, 0, 0], ["Mg", "2a", 0.3778, 0, 0.1528], ["Ni", "2a", 0.0017, 0, 0.4996], ["Ni", "2a", 0.6225, 0, 0.8559], ["Ni", "4b", 0.2493, 0.249, 0.5002], ["O", "2a", 0.2309, 0, 0.7374], ["O", "2a", 0.2434, 0, 0.2898], ["O", "2a", 0.7547, 0, 0.7121], ["O", "2a", 0.7732, 0, 0.2621], ["O", "4b", 0.0182, 0.226, 0.2845], ["O", "4b", 0.4826, 0.2719, 0.7119]], "relaxed_in": "r²SCAN+U (U = 2.4 eV on Ni)", "before_relaxation": {"source": "a calculated one from the Alexandria database", "space_group": "R3m", "cell": {"a": 5.861, "c": 14.474}, "sites": [["Mg", "3a", 0, 0, 0], ["Mg", "3a", 0, 0, 0.3847], ["Ni", "3a", 0, 0, 0.6178], ["Ni", "9b", 0.1678, 0.8322, 0.8333], ["O", "3a", 0, 0, 0.2461], ["O", "3a", 0, 0, 0.7554], ["O", "9b", 0.15, 0.85, 0.0947], ["O", "9b", 0.1811, 0.8189, 0.5712]]}}, "values": {"formation_energy_eV_per_atom": -1.545, "energy_above_hull_meV_per_atom": 54, "band_gap_eV": 0.17, "gap_is_direct": false, "least_direct_gap_eV": 0.79, "density_g_per_cm3": 4.94, "volume_Å3_per_atom": 9.87, "magnetic_order": "ferrimagnetic", "kind_of_order_is_decided_in_this_method": true, "net_moment_μB_per_formula_unit": 0.0, "dimensions_of_bonding": 3, "is_polar": true, "nearest_neighbours_Å": {"Ni–O": 1.87, "Mg–O": 1.92}, "neighbours": {"Mg1": "6 O (1 at 2.02, 3 at 2.03 and 2 at 2.06 Å) [MgO₆ octahedron, angles 80 to 100°]", "Mg2": "4 O (1 at 1.92, 2 at 1.96 and 1 at 1.98 Å) [MgO₄ tetrahedron]", "Ni1": "6 O (4 at 1.88 and 2 at 1.89 Å) [NiO₆ octahedron, angles 86 to 94°]", "Ni2": "4 O (2 at 1.94 and 2 at 1.95 Å) [NiO₄ tetrahedron, angles 106 to 113°]", "Ni3": "6 O at 1.87 to 2.11 Å [NiO₆ octahedron, uneven bonds, angles 79 to 100°]", "O1": "3 Ni (1 at 1.88 and 2 at 2.08 Å) and 1 Mg at 1.98 Å", "O2 and O5": "2 Ni at 1.87 to 1.90 Å and 2 Mg at 1.92 to 2.03 Å", "O3 and O6": "3 Ni at 1.88 to 1.95 Å and 1 Mg at 2.03 to 2.06 Å", "O4": "4 Ni (1 at 1.88, 1 at 1.94 and 2 at 2.11 Å)"}, "shortest_distances_of_other_pairs_Å": {"Ni–Ni": 2.88, "Mg–Ni": 2.9, "Mg–Mg": 3.37}, "lowest_mixture_of_other_formulas": [{"formula": "Mg4Ni3O8", "space_group": "I4/mmm", "share_of_atoms": 0.536, "formation_energy_eV_per_atom": -2.152, "structure_is_from": "our own calculations"}, {"formula": "Ni7O8", "space_group": "Fm-3m", "share_of_atoms": 0.383, "formation_energy_eV_per_atom": -1.166, "structure_is_from": "our own calculations"}, {"formula": "O2", "share_of_atoms": 0.082}], "energy_above_that_mixture_meV_per_atom": 54}, "notes_on_the_results": {"notes": ["The crystal's relaxation began in space group R3m with 14 atoms in the primitive cell, and didn't keep that symmetry.", "Through its 6 O, Mg1 shares edges with 6 Ni, and corners with 3 Mg (Mg–O–Mg 117 to 120°) and 3 Ni. Through its 4 O, Mg2 shares corners with 3 Mg (Mg–O–Mg 117 to 120°) and 9 Ni. Through their 6 O, Ni1 and Ni3 each share edges with 2 Mg and 4 Ni, and corners with 3 Mg and 3 Ni (Ni–O–Ni 120 to 131°). Through its 4 O, Ni2 shares corners with 3 Mg and 9 Ni (Ni–O–Ni 120 to 131°).", "Another structure of this formula, one from our own calculations in space group Imma, lies 50 meV per atom below the crystal. That structure has a formation energy of −1.596 eV per atom and 10.0 Å³ per atom, and is listed with 14 atoms in its primitive cell. On its own mesh of k-points, that structure's gap is 1.2 eV in r²SCAN+U (a full calculation may find another magnetic order, and a gap that differs by about 1 eV).", "Occupations of the d shells' natural orbitals, out of 1 for each spin, with U = 2.4 eV on Ni: Ni2, majority 1.00 × 2, 0.99 × 2, 0.98 and minority 0.98 × 2, 0.95, 0.15 × 2; Ni3, majority 1.00, 0.99 × 3, 0.61 and minority 1.00 × 2, 0.99, 0.35, 0.24; Ni1, majority 1.00, 0.99 × 2, 0.56, 0.55 and minority 1.00 × 3, 0.51, 0.50.", "The electrons with a U may settle in several states, and this is the lowest that a search found in this cell. The orbitals with a U have less symmetry than the starting structure, and the atoms were free to follow.", "The band gap is indirect, from Γ to the zone-boundary point k = (0.5, 0.5, −0.5). Both edges of the gap belong to the spin of the negative moments. The least direct gap within one spin lies at the zone-boundary point k = (0, 0, 0.5). Here k is in the reciprocal axes of the conventional cell."]}, "run_times": {"relaxation_and_ground_state": ["The learned potential PET-OMat, first guess at the structure, which DFT may not use (14 atoms): 12 s on 4 vCPUs (AMD EPYC).", "r²SCAN+U single point, 15 runs (14 atoms): from 10 s (6×6×6 k-mesh, light settings) to 23 s (4×4×4 k-mesh, spin-polarised) on 4 vCPUs (AMD EPYC), summing to 4.1 min.", "r²SCAN+U single point, 29 runs (spin-polarised): from 8 s (28 atoms, 108 k-points, light settings) to 2.0 min (28 atoms, 392 k-points) on 16 vCPUs (AMD EPYC), summing to 16 min.", "r²SCAN+U search for the lowest filling of the orbitals, 4 runs (14 atoms, 16 k-points, spin-polarised, light settings): 16 s to 2.5 min each on 4 vCPUs (AMD EPYC), summing to 3.9 min.", "r²SCAN+U relaxation, 8 runs (spin-polarised): from 21 s (14 atoms, 7×7×7 k-mesh, 6 steps) to 2.3 min (28 atoms, 150 k-points, 7 steps) on 16 vCPUs (AMD EPYC), summing to 7.8 min.", "r²SCAN+U single point with band energies, 3 runs (14 atoms, 320 k-points, spin-polarised): from 17 s (bands at 41 k-points) to 44 s (bands at 240 k-points) on 16 vCPUs (AMD EPYC), summing to 86 s.", "Together these used 7.2 vCPU-hours."]}}